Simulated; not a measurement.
{"formula": "SmAuBi2", "space_group": "P4/nmm", "property": "Mössbauer parameters", "of": {"nucleus": "197Au"}, "method": {"name": "r²SCAN+rVV10", "program": "our DFT code", "known_error": "Those of linear gold(I) were 11 to 38% too small, and those of square-planar gold(III) up to 1.9 mm/s off, most of all where the measured one is near zero."}, "notes": ["Spin–orbit coupling is left out, which can move the gradients at and beside Au and Bi. In our tests it moved some heavy elements' by next to nothing, and Bi's in Bi₂Se₃ by over half.", "The remaining notes are on the crystal's structure and ground state.", "Sm is calculated as trivalent, with its 4f electrons held in the core, so their moment and levels are left out. Its PAW file is pslibrary's, regenerated with an added f projector that was set by agreement with VASP.", "The ground state's values with spin–orbit coupling are our DFT code's without it, plus the changes that VASP finds in r²SCAN, since our DFT code can't add it with our PAW files that hold 4f electrons in the core."], "values": {"sites": {"Au": {"isomer_shift_mm_per_s": null, "quadrupole_splitting_mm_per_s": -0.38, "Vzz_1e21_V_per_m2": -3.59, "asymmetry": 0, "Vzz_axis": "along c"}}}, "structure": {"origin_choice": 2, "cell": {"a": 4.596, "c": 9.901}, "sites": [["Sm", "2c", 0.25, 0.25, 0.2354], ["Au", "2a", 0.75, 0.25, 0], ["Bi", "2b", 0.75, 0.25, 0.5], ["Bi", "2c", 0.25, 0.25, 0.8102]], "relaxed_in": "r²SCAN+rVV10", "starting_structure": "a calculated one from the Materials Project"}, "ground_state": {"method": "r²SCAN+rVV10", "program": "our DFT code", "energy_above_hull_meV_per_atom": 54, "magnetic_order_without_4f_moments": "none"}, "notes_on_the_results": {"notes": ["The parameters are for atoms at rest. Velocities are for the γ ray of 77.3 keV. The splitting has the sign of eQVzz, for the ground level's tabulated quadrupole moment Q of +547 mb (Stone, IAEA, INDC(NDS)-0833, 2021).", "At Au the isomer shift comes out as +1.84 mm/s.", "By Löwdin's projections in our DFT code, Au's d orbitals hold 9.70 electrons, and dxy + dx²−y² − (dxz + dyz)/2 − dz² is +0.04, with z along the axis of Vzz. These counts move charge from anions to cations, so they compare only between sites with like neighbours, and to about 0.03 electron. A positive imbalance makes Vzz more positive, but uneven p orbitals, which aren't counted, often outweigh it.", "The isomer shift is against a source in Pt, from the density at the nucleus by a straight line that is fitted to the measured shifts of 12 sites. It misses those by nearly a fifth of their range, so the shift isn't given as a value. Any hyperfine field from the 4f moments of Sm is left out."]}, "run_times": {"this_property": ["Our DFT code, r²SCAN+rVV10 single point with electric field gradients (8 atoms, 1,960 k-points): 33 s on 4 vCPUs (AMD EPYC).", "Our DFT code, r²SCAN+rVV10 single point with electric field gradients on a coarser k-mesh as a check (8 atoms, 968 k-points): 77 s on 4 vCPUs (Intel Xeon).", "Our DFT code, r²SCAN+rVV10 single point (8 atoms, 432 k-points): 35 s on 4 vCPUs (AMD EPYC).", "Together these used 9.7 vCPU-minutes."]}}